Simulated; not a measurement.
{"formula": "SrRuIrP2", "space_group": "I-4m2", "property": "Bader charges", "method": {"name": "r²SCAN, with Bader's analysis of the density", "program": "our DFT code", "known_error": "In our tests on over 100 crystals, our DFT code's and VASP's mean charges of an element differed by 0.01 e in the median, and by about 0.3 e at most, in perchlorates, where our DFT code's match a calculation with all the electrons."}, "notes": ["A Bader charge is not an oxidation state: in a salt it's usually smaller, and in an alloy it also counts how the atoms share the space.", "Our own script averages the atoms' charges, and gives any maximum of the density on a bond between two like atoms of a non-metal or metalloid to those atoms.", "Electrons between the atoms, as in an electride, count as an atom's unless the density has a maximum there.", "The values leave out spin–orbit coupling."], "values": {"mean_charges_e": {"Sr": 1.46, "Ru": -0.06, "Ir": -0.54, "P": -0.43}, "mean_basin_volumes_Å3": {"Sr": 18.7, "Ru": 16.7, "Ir": 19.6, "P": 19.2}}, "structure": {"cell": {"a": 3.987, "c": 11.756}, "sites": [["Sr", "2a", 0, 0, 0], ["Ru", "2c", 0, 0.5, 0.25], ["Ir", "2d", 0, 0.5, 0.75], ["P", "4e", 0, 0, 0.3528]], "relaxed_in": "r²SCAN", "starting_structure": "a calculated one from the Alexandria database"}, "ground_state": {"method": "r²SCAN", "program": "our DFT code", "energy_above_hull_meV_per_atom": 17, "magnetic_order": "none"}, "run_times": {"this_property": ["Our DFT code, r²SCAN single point with Bader charges (5 atoms, 972 k-points): 19 s on 4 vCPUs (AMD EPYC)."]}}